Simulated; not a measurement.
{"formula": "Cu3(PO4)2", "space_group": "P-1", "property": "lattice thermal conductivity", "of": {"temperature_K": 300}, "method": {"name": "the phonons' Boltzmann equation with three-phonon, four-phonon and isotope scattering but none by spins, and wave-like tunnelling between branches, on forces from r²SCAN", "program": "The DFT code, phono3py 4.13 and FourPhonon 1.3, with our own scripts for the force constants", "known_error": "In our test of r²SCAN near 300 K on 44 crystals that are bonded in three dimensions, it lay typically 13% above single crystals' measured values and 50% above polycrystals', and one in ten was off by a factor of 2. None of those was a metal or a magnet, or held hydrogen."}, "notes": ["The crystal is taken as perfectly ordered, and any mixing of its elements on one kind of site, as in a solid solution, would usually lower the conductivity, and greatly if their masses differ widely.", "The conductivity is a mean over directions, for the perfect lattice as it is at 0 K, whether or not that survives to this temperature.", "The force constants were fitted to the forces in 70 randomly displaced supercells, with Born charges found by perturbation theory with PBEsol+U, on the crystal as relaxed in that, with a U of 7 eV on Cu.", "The forces are those of the antiferromagnetic state that was calculated, at 0 K. Heat that the spins carry is left out, and so is their scattering of phonons. That scattering would lower the lattice's part, above all where the spins are disordered. In our test at 300 K, MnF₂, MnO and MnTe, and NiO and Fe₂O₃ with a U, came out at 0.7 to 1.4 times their measured conductivities, but Cr₂O₃ at 3.4 times.", "The strongest bonds set the cubic forces' share, which says little of a loosely held atom.", "The carriers' medians are weighted by the heat that each mode carries, and that of the free path needn't be the product of the other two. These medians follow whichever modes still carry the heat, so more scattering can raise them.", "The carriers' speed along a direction is only its part that way, and the figures that name no direction are of the mean.", "Branches are counted from the lowest at each wavevector.", "The phonons' mesh has 693 wavevectors, and a listed mode's share of the heat is that of all its equivalent wavevectors together. The modes nearest Γ also stand for the longer waves that the mesh misses, so their shares, and those of the lowest frequencies, depend on the mesh. The four-phonon rates are sampled at random, so the lifetime and share of a mode that is scattered mostly that way can be far off.", "Tunnelling between branches is in the conductivity, and is left out of the shares of the heat and of the medians.", "The grains' walls are taken to scatter every phonon. The values by axis within one grain have the bulk crystal's tunnelling.", "An element's sites are numbered in the order in which the structure lists them.", "The heat capacity and the diffusivity too are the vibrations' alone.", "Wavevectors q are in the reciprocal axes of the conventional cell.", "The remaining notes are on the crystal's structure and ground state.", "r²SCAN can choose the wrong magnetic order, or give one to a crystal that really has none."], "caution": "The crystal's structure or ground state is in some doubt; see the notes after the results.", "structure": {"cell": {"a": 4.843, "b": 5.359, "c": 6.175, "alpha": 72.95, "beta": 87.23, "gamma": 68.59}, "sites": [["Cu", "1a", 0, 0, 0], ["Cu", "2i", 0.273, 0.2192, 0.3182], ["P", "2i", 0.3589, 0.3445, 0.7802], ["O", "2i", 0.154, 0.6397, 0.6573], ["O", "2i", 0.2276, 0.2242, 0.0064], ["O", "2i", 0.332, 0.6607, 0.168], ["O", "2i", 0.3757, 0.1413, 0.6378]], "relaxed_in": "r²SCAN", "starting_structure": "a calculated one from the Materials Project"}, "values": {"conductivity_W_per_m_K": 5.5, "conductivity_by_axis_W_per_m_K": {"a": 6.6, "b": 3.5, "c": 6.4}, "principal_conductivities_W_per_m_K": [2.6, 6.0, 8.0], "isotopically_pure_conductivity_W_per_m_K": 5.6, "conductivity_in_100_nm_grains_W_per_m_K": 4.0, "conductivity_by_axis_within_one_100_nm_grain_W_per_m_K": {"a": 4.6, "b": 2.6, "c": 4.7}, "frequency_below_which_heat_is_carried_in_100_nm_grains_cm-1": {"50%": 103, "90%": 235}, "percent_of_heat_by_the_lowest_three_branches_in_100_nm_grains": 49, "lattice_thermal_diffusivity_mm2_per_s": 2.2, "isochoric_heat_capacity_MJ_per_m3_K": 2.56, "heat_carriers": {"median_free_path_nm": 17, "median_speed_km_per_s": 2.9, "median_lifetime_ps": 6.2, "percent_of_heat_capacity_that_carries_half_the_heat": 1.3}, "heat_carriers_along_the_best_direction": {"median_speed_km_per_s": 2.5, "median_lifetime_ps": 6.0, "percent_of_heat_capacity_that_carries_half_the_heat": 0.93}, "heat_carriers_along_the_worst_direction": {"median_speed_km_per_s": 1.3, "median_lifetime_ps": 5.3, "percent_of_heat_capacity_that_carries_half_the_heat": 1.1}, "frequency_below_which_heat_is_carried_cm-1": {"50%": 68, "90%": 208}, "percent_of_heat_by_frequency_cm-1": {"0 to 50": 33, "50 to 100": 28, "100 to 150": 18, "150 to 200": 9, "200 to 250": 5, "250 to 300": 2, "over 300": 4}, "percent_of_heat_by_branch": {"1": 18, "2": 27, "3": 17, "4": 7, "5": 5, "6": 5, "7 to 39": 21}, "modes_that_carry_the_most_heat": [{"branch": 2, "at": "q = (0, 0, 1/7)", "equivalent_wavevectors": 2, "frequency_cm-1": 29, "speed_km_per_s": 4.3, "lifetime_ps": 62, "percent_of_heat": 3.7}, {"branch": 2, "at": "q = (1/11, 0, 0)", "equivalent_wavevectors": 2, "frequency_cm-1": 26, "speed_km_per_s": 3.8, "lifetime_ps": 77, "percent_of_heat": 2.8}, {"branch": 1, "at": "q = (1/11, 0, 0)", "equivalent_wavevectors": 2, "frequency_cm-1": 21, "speed_km_per_s": 3.4, "lifetime_ps": 67, "percent_of_heat": 1.9}, {"branch": 3, "at": "q = (1/11, 0, −1/7)", "equivalent_wavevectors": 2, "frequency_cm-1": 61, "speed_km_per_s": 5.8, "lifetime_ps": 20, "percent_of_heat": 1.7}, {"branch": 3, "at": "q = (0, 0, 1/7)", "equivalent_wavevectors": 2, "frequency_cm-1": 55, "speed_km_per_s": 6.3, "lifetime_ps": 13, "percent_of_heat": 1.7}, {"branch": 2, "at": "q = (1/11, 1/9, 1/7)", "equivalent_wavevectors": 2, "frequency_cm-1": 42, "speed_km_per_s": 4.1, "lifetime_ps": 34, "percent_of_heat": 1.6}, {"branch": 3, "at": "q = (0, 1/9, 0)", "equivalent_wavevectors": 2, "frequency_cm-1": 42, "speed_km_per_s": 6.5, "lifetime_ps": 13, "percent_of_heat": 1.6}, {"branch": 2, "at": "q = (0, 1/9, 1/7)", "equivalent_wavevectors": 2, "frequency_cm-1": 37, "speed_km_per_s": 4.1, "lifetime_ps": 29, "percent_of_heat": 1.5}], "heat_capacity_weighted_anharmonic_linewidth_percent_of_frequency": 2.0, "cubic_forces_at_classical_thermal_displacements_percent_of_harmonic": 15, "four_phonon_percent_of_heat_carrying_phonons_scattering": 16, "tunnelling_percent_of_conductivity": 6}, "ground_state": {"method": "r²SCAN", "program": "dft", "energy_above_hull_meV_per_atom": 0, "magnetic_order": "antiferromagnetic"}, "notes_on_the_results": {"notes": ["The direction of the lowest principal value lies 29° from b.", "The conductivity would be 22% higher without four-phonon scattering, and 1% lower in the relaxation-time approximation.", "Our own correction for the longest sound waves, which phono3py's mesh samples poorly, gives 12% of the conductivity.", "Tunnelling isn't calculated again for the mean values without four-phonon scattering, with one isotope of each element and in grains, but is held at 0.31 W/(m K).", "By the fitted force constants, the lowest optical mode at Γ is 85 cm⁻¹, with 86% of its kinetic energy on Cu (86% on Cu2) and 12% on O; and the lowest mode of the waves that double the cell, at q = (1/2, 0, 1/2), is 59 cm⁻¹, with 82% of its kinetic energy on Cu (63% on Cu2 and 19% on Cu1) and 14% on O.", "A separate calculation of its harmonic spectrum, by frozen waves, found no imaginary mode at its own wavevectors.", "The remaining notes are on the crystal's structure and ground state.", "Without a U, the gap in r²SCAN of a compound with moments on an open d shell can be several times too narrow."]}, "run_times": {"this_property": ["Drawing of randomly displaced supercells: 2 s on 4 vCPUs (Intel Xeon).", "r²SCAN single point, 74 runs (spin-polarised): from 25 s (78 atoms, 2×2×2 k-mesh) to 2.1 min (130 atoms, 12 k-points) on 16 vCPUs, summing to 78 min.", "PBEsol+U single point, 3 runs (26 atoms, spin-polarised): from 7 s (40 k-points) to 35 s (160 k-points) on 16 vCPUs, summing to 50 s.", "PBEsol+U search for the lowest filling of the orbitals (26 atoms, 12 k-points, spin-polarised, light settings): 26 s on 4 vCPUs (AMD EPYC).", "PBEsol+U relaxation (26 atoms, 40 k-points, spin-polarised, 8 steps): 16 s on 16 vCPUs (AMD EPYC).", "PBEsol+U single point with band energies, 3 runs (26 atoms, 160 k-points, spin-polarised): from 20 s (bands at 45 k-points) to 40 s (bands at 156 k-points) on 16 vCPUs (AMD EPYC), summing to 89 s.", "PBEsol+U DFPT permittivity and Born charges with their ground state (26 atoms, 60 k-points, 144-point k-mesh for the field's response in a reduced basis, spin-polarised): 9.2 min on 16 vCPUs (AMD EPYC).", "phono3py and FourPhonon, phonon Boltzmann transport with three-phonon scattering and randomly sampled four-phonon processes, after a fit of force constants to given forces (13 atoms, 693 three-phonon q-points): 10 min on 16 vCPUs (AMD EPYC).", "Together these used 27 vCPU-hours."]}}